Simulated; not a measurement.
{"material": "amorphous Si₆₅P₁₇B₁₃Y₅ oxide", "family": "silicate glasses and oxynitrides", "design": {"base": "Si", "second": "P", "second_percent": 17, "third": "B", "third_percent": 13, "fourth": "Y", "fourth_percent": 5, "nitrogen": 0}, "nominal_atomic_percent": {"B": 4.34, "O": 66.61, "P": 5.68, "Si": 21.7, "Y": 1.67}, "method": "One cell of this glass, which learned potentials quenched from the melt and DFT then relaxed. One cell's values scatter about the glass's. Springs kept the hot anions from pairing. So fast a quench leaves more disorder than a real glass has, and the composition may really crystallise or unmix. VASP then calculated the cells in r²SCAN+rVV10 at one k-point, without spin. A cell counts as relaxed if no force is over 0.15 eV/Å. A learned potential proposes how the ions follow a strain or a field, and directions in which it slides are pinned. That can leave one cell's modulus a fifth too high. The moduli are Voigt's averages, an upper bound. Neighbours are counted within 1.32 times the cation's usual distance to its three nearest anions, and their means are over the cations. The mean bond length averages each kind of bond's median. The formation energy is from the elements' crystals and molecules, whose runs had their own cutoff and k-meshes, with no correction. The electrons' responses are plain r²SCAN's. The spectrum is of independent electrons on a finer mesh, with the empty bands raised by HSE06's shift. Tauc's line is fitted where α is 30,000 to 200,000 per cm, and no gap is given where it ends well below the cells' lowest transitions. The index is at 633 nm, from ε∞ in a finite field, with that spectrum's dispersion.", "check_against_measurements": {"summary": "Against measurements on dense films and bulk glasses of oxides and oxynitrides, this method's mean error, and its root-mean-square error in a change, were: density 1% low and 5% (45 cases); Young's modulus 18% low and 21% (29 cases); index 1% high and 3% (34 cases); dielectric constant κ 3% low and 37% (76 cases); Tauc gap 13% low and 23% (31 cases, and 1 with no value). Over amorphous materials of all sorts, they were 1% high and 2% for 50 bond lengths, and 1% high and 13% for 53 coordination numbers. No formation energy or thermal conductivity was compared.", "properties": {"density": {"bar": "met", "least_change_taken_as_resolved": "12%"}, "Young's modulus": {"bar": "missed, with an error in a change of 21% (23% among films), against a bar of 11% and 64% for predicting no change", "least_change_taken_as_resolved": "26%"}, "refractive index": {"bar": "missed, with an error in a change of 4.1% among films, against a bar of 3.5% and 19% for predicting no change", "least_change_taken_as_resolved": "7%"}, "dielectric constant κ": {"bar": "missed, with an error in a change of 37% (45% among films), against a bar of 15% and 90% for predicting no change", "least_change_taken_as_resolved": "57%"}, "Tauc gap": {"bar": "missed, with an error in a change of 23%, against a bar of 9% and 39% for predicting no change", "least_change_taken_as_resolved": "26%"}, "mean bond length": {"bar": "missed, with an error in a change of 2.7% among films, against a bar of 2% and 22% for predicting no change", "least_change_taken_as_resolved": "4%"}, "mean coordination number": {"bar": "missed, with an error in a change of 13% (15% among films), against a bar of 10% and 69% for predicting no change", "least_change_taken_as_resolved": "17%"}}}, "atoms_in_the_cell": {"B": 5, "O": 68, "P": 6, "Si": 22, "Y": 1}, "density_g_per_cm3": 2.288, "youngs_modulus_gpa": 62.749, "mean_coordination": 3.971, "mean_bond_length_angstrom": 1.61, "formation_energy_ev_per_atom": -2.809, "bulk_modulus_gpa": 34.591, "shear_modulus_gpa": 26.196, "failures": [], "structure_from_the_learned_potential": {"cubic_cell_side_angstrom": 11.389, "positions_angstrom": {"B": [[11.256, 4.705, 9.394], [7.229, 1.85, 1.086], [4.094, 5.768, 6.28], [4.468, 1.297, 8.448], [5.825, 6.567, 7.841]], "O": [[9.83, 2.461, 3.12], [6.228, 5.455, 1.438], [0.004, 4.827, 5.881], [4.465, 3.511, 1.804], [10.146, 1.21, 7.879], [10.766, 5.793, 10.21], [4.925, 7.815, 3.595], [11.333, 0.63, 4.11], [4.574, 0.971, 2.522], [11.026, 10.582, 6.405], [0.344, 8.861, 2.153], [5.794, 1.482, 8.714], [0.05, 10.423, 8.907], [4.424, 9.827, 2.22], [10.564, 3.554, 9.361], [3.785, 5.948, 2.374], [0.036, 8.214, 5.472], [3.64, 1.025, 9.5], [8.815, 3.221, 7.557], [8.168, 6.763, 2.369], [0.769, 7.951, 9.387], [9.769, 6.467, 4.716], [8.818, 0.04, 3.466], [7.942, 6.536, 11.346], [2.956, 5.742, 7.122], [7.126, 7.026, 7.955], [8.559, 1.624, 0.952], [11.277, 10.615, 0.23], [2.193, 0.04, 2.732], [3.497, 4.035, 9.027], [3.534, 6.227, 4.893], [9.204, 9.678, 1.56], [3.963, 1.358, 7.182], [6.365, 1.648, 0.035], [0.572, 6.411, 1.966], [4.642, 4.374, 6.111], [2.288, 1.342, 5.109], [6.788, 3.095, 5.905], [9.429, 5.856, 7.121], [1.352, 0.941, 10.667], [5.008, 2.742, 4.292], [8.988, 4.274, 5.204], [3.41, 11.269, 0.417], [5.964, 3.764, 9.97], [8.905, 8.291, 6.446], [6.228, 4.955, 4.187], [1.719, 10.174, 4.871], [10.264, 1.151, 10.267], [11.184, 1.539, 1.138], [9.347, 8.952, 3.992], [6.772, 2.295, 2.3], [2.25, 7.968, 0.728], [9.503, 7.738, 8.925], [9.915, 3.922, 0.961], [5.252, 6.08, 8.988], [2.066, 3.208, 7.006], [5.171, 6.636, 6.665], [6.94, 9.628, 3.06], [9.064, 1.653, 5.432], [1.729, 9.164, 7.295], [1.041, 4.937, 8.774], [2.35, 7.704, 3.268], [1.379, 0.774, 7.53], [2.482, 10.028, 9.709], [8.146, 2.217, 9.661], [10.466, 8.056, 11.38], [6.167, 7.93, 1.255], [4.172, 5.248, 11.234]], "P": [[3.675, 6.897, 3.581], [5.711, 3.92, 5.089], [7.165, 6.69, 1.232], [11.313, 0.737, 11.208], [1.42, 7.666, 1.894], [10.023, 5.298, 5.746]], "Si": [[4.668, 5.027, 1.342], [2.736, 0.078, 10.389], [10.666, 9.333, 0.999], [2.365, 4.495, 7.929], [9.829, 2.459, 1.515], [1.298, 9.37, 8.84], [5.641, 8.848, 2.516], [9.521, 2.405, 8.82], [10.743, 7.402, 9.881], [9.855, 8.031, 5.165], [5.212, 2.409, 2.72], [11.286, 0.133, 7.706], [9.799, 1.172, 4.083], [2.436, 1.688, 6.693], [1.518, 0.246, 4.195], [8.535, 9.922, 3.03], [6.575, 2.264, 9.913], [0.81, 9.509, 6.008], [4.724, 4.782, 9.767], [8.664, 7.221, 7.637], [8.412, 2.999, 6.048], [3.618, 11.21, 1.99]], "Y": [[9.92, 5.958, 1.166]]}}, "structure_relaxed_by_dft": {"cubic_cell_side_angstrom": 11.388, "positions_angstrom": {"B": [[11.253, 4.703, 9.404], [7.23, 1.842, 1.089], [4.087, 5.775, 6.281], [4.467, 1.3, 8.428], [5.824, 6.573, 7.841]], "O": [[9.836, 2.451, 3.13], [6.224, 5.461, 1.44], [0.002, 4.813, 5.91], [4.473, 3.513, 1.813], [10.157, 1.208, 7.879], [10.766, 5.8, 10.217], [4.911, 7.82, 3.586], [11.323, 0.6, 4.101], [4.563, 0.975, 2.535], [11.023, 10.566, 6.394], [0.358, 8.892, 2.141], [5.792, 1.477, 8.712], [0.052, 10.418, 8.895], [4.43, 9.833, 2.189], [10.558, 3.556, 9.384], [3.781, 5.95, 2.377], [0.047, 8.202, 5.451], [3.626, 1.047, 9.478], [8.821, 3.208, 7.583], [8.164, 6.768, 2.358], [0.778, 7.951, 9.397], [9.783, 6.442, 4.718], [8.806, 0.029, 3.487], [7.933, 6.531, 11.336], [2.946, 5.739, 7.116], [7.127, 7.033, 7.951], [8.565, 1.619, 0.961], [11.256, 10.629, 0.2], [2.186, 0.029, 2.72], [3.491, 4.037, 9.025], [3.53, 6.229, 4.886], [9.204, 9.697, 1.557], [3.964, 1.355, 7.159], [6.36, 1.64, 0.041], [0.544, 6.441, 1.992], [4.645, 4.381, 6.111], [2.277, 1.352, 5.089], [6.79, 3.112, 5.928], [9.422, 5.855, 7.121], [1.342, 0.949, 10.647], [5.028, 2.743, 4.307], [8.991, 4.264, 5.227], [3.406, 11.302, 0.41], [5.949, 3.752, 9.982], [8.914, 8.284, 6.431], [6.237, 4.953, 4.196], [1.733, 10.174, 4.872], [10.265, 1.177, 10.255], [11.184, 1.539, 1.128], [9.36, 8.926, 3.966], [6.774, 2.286, 2.307], [2.246, 7.947, 0.734], [9.515, 7.742, 8.915], [9.926, 3.921, 0.965], [5.262, 6.066, 8.986], [2.065, 3.205, 7.007], [5.16, 6.65, 6.667], [6.941, 9.608, 3.059], [9.064, 1.648, 5.444], [1.73, 9.152, 7.29], [1.035, 4.936, 8.776], [2.346, 7.71, 3.268], [1.385, 0.762, 7.506], [2.482, 10.04, 9.707], [8.139, 2.206, 9.673], [10.464, 8.065, 11.377], [6.156, 7.92, 1.249], [4.163, 5.253, 11.234]], "P": [[3.665, 6.9, 3.578], [5.718, 3.922, 5.101], [7.162, 6.688, 1.223], [11.308, 0.75, 11.195], [1.411, 7.679, 1.902], [10.025, 5.287, 5.762]], "Si": [[4.663, 5.03, 1.344], [2.737, 0.098, 10.376], [10.662, 9.348, 0.99], [2.354, 4.495, 7.929], [9.831, 2.459, 1.526], [1.306, 9.367, 8.837], [5.635, 8.846, 2.507], [9.535, 2.382, 8.855], [10.745, 7.406, 9.882], [9.862, 8.014, 5.15], [5.214, 2.407, 2.73], [11.288, 0.126, 7.689], [9.795, 1.159, 4.092], [2.436, 1.69, 6.675], [1.515, 0.241, 4.183], [8.534, 9.912, 3.031], [6.569, 2.257, 9.915], [0.817, 9.497, 5.997], [4.718, 4.78, 9.77], [8.664, 7.226, 7.633], [8.414, 2.99, 6.075], [3.615, 11.215, 1.981]], "Y": [[9.921, 5.956, 1.165]]}}, "run_times": ["melt and quench on the learned potential PET-MAD-S 1.6 (with VASP's single points, to correct its pressure), 6 runs (101 to 102 atoms): 3,636 to 6,829 s each on 4 vCPUs (AMD EPYC, Intel Xeon).", "r²SCAN+rVV10 relaxation in VASP, 6 runs (101 to 102 atoms): 235 to 1,285 s each on 16 vCPUs (AMD EPYC, Intel Xeon).", "r²SCAN response to a field in VASP, 4 runs (101 to 102 atoms): 732 to 1,963 s each on 16 vCPUs (AMD EPYC, Intel Xeon).", "r²SCAN response to a field in VASP (again, by damped steps, as the Born charges had missed their sum rule), 2 runs (102 atoms): 2,351 to 2,822 s each on 16 vCPUs (AMD EPYC).", "r²SCAN+rVV10 force constants in VASP, 4 runs (101 to 102 atoms): 460 to 791 s each on 16 vCPUs (AMD EPYC, Intel Xeon).", "r²SCAN+rVV10 elastic constants in VASP, 6 runs (101 to 102 atoms): 690 to 1,268 s each on 16 vCPUs (AMD EPYC, Intel Xeon).", "HSE06 levels in VASP, 4 runs (101 to 102 atoms): 195 to 439 s each on 16 vCPUs (AMD EPYC).", "r²SCAN optical spectrum in VASP, 4 runs (101 to 102 atoms): 349 to 876 s each on 16 vCPUs (AMD EPYC, Intel Xeon)."]}